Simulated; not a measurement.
{"property": "core-level binding energies and their shifts (XPS)", "surface": "amorphous Si₃N₄ with 4.3 NH₂ and 4.3 NH per nm²", "species": "Hhfac (hexafluoroacetylacetone (enol)), after a reaction on the surface. It is split into C5HF6O2 (with no bond to the surface) and H (bonded to the surface's N). Within the adsorbate 1 O–H bond opened.", "structure_from": "r²SCAN+rVV10 in our DFT code relaxed it, after a search with a learned potential. That search was for the whole adsorbate and met this product on the way, so other products may lie lower, and the barrier to it wasn't calculated. In that functional it lies at -1.47 eV from the clean slab and the free adsorbate.", "series": ["Core levels of the products of the adsorption of the β-diketones on amorphous Si₃N₄ with 4.3 NH₂ and 4.3 NH per nm², changing the end groups"], "slab": "The slab was cut from a glass that learned NEP potentials quenched from the melt, and that r²SCAN+rVV10 relaxed to zero stress. Its lower part is held, and the cut bonds there are capped with H. The learned PET-MAD-S 1.6 annealed both the glass and the slab's top, and r²SCAN+rVV10 then chose among several forms. Here its cell has 31 Si, 46 N, 30 H, 2 O, 5 C and 6 F in all, on 1.16 nm², which makes 0.86 of the added species per nm². This is one patch of 1.2 nm² of one glass, whose sites differ from each other and from other patches'. Its top has tetrahedra that share an edge, which may be unusually reactive. The clean face is metastable, as a rearranged form of a slab of 105 atoms lies about 2.9 eV lower in r²SCAN+rVV10.", "definition": "A binding energy is the energy that takes one electron out of that atom's core shell, with the other electrons relaxed and the nuclei held, as in the main line of an X-ray photoelectron spectrum (XPS). It counts from the clean face's vacuum level, with the substrate's own lines held where they are on the clean face, as spectra are aligned in practice. A measured spectrum counts from the sample's Fermi level, and so lies several eV lower, so it's the distances between the lines here, the substrate's included, that compare with one. A shift is this line less the other, so that a positive one is a higher binding energy. Its initial-state part is the change in the depth of the shell's Kohn–Sham level without a hole, and its final-state part is the rest, which is negative where the hole is better screened. Satellites, multiplets and vibrations are left out.", "method": "Plane-wave PAW DFT in VASP 6.6.1, in r²SCAN, HSE06 and PBEsol, all on that one structure, with a cutoff of 450 eV, real-space projectors, Gaussian smearing of 0.05 eV, the Γ point, and the Coulomb kernel cut off across the vacuum. The PAW files are Si_GW, N_GW, H, O, C and F. Each energy is the difference of two self-consistent total energies, with and without the hole (ΔSCF). The hole is spherical and has no spin, and the rest of the core is frozen. The runs have no spin. The electron leaves the slab. Our own classical correction turns the thin slab, with a hole in every cell, into a thick solid with one hole. It treats the hole as a charge in a layered dielectric (after Komsa and Pasquarello, Phys. Rev. Lett. 110, 095505, 2013), whose permittivity is the slab's own answer to a field in r²SCAN. With a hole the bands' fillings are held, with few or no empty bands, so VASP's warnings of too few bands and of their order are expected. The energy is minimised until a step gains under 3 meV, or for at most 16 steps (twice, if those still gain over 30), in PBEsol from the ground state's orbitals, and then in each other functional from the last one's. That aims at the state which grows out of the ground state, though where the hole pulls an empty level down, electrons can drift into it. Charges are Bader's, from critic2, and count the hole's own. They're only a rough guide to a shift, since a hole makes its atom's basin swell, and the border between two atoms of one element moves easily. So a species' gain of Bader electrons overstates what the hole draws from the slab, most of all where its atom is bonded to the surface. A bond here is a distance within about 0.4 Å of the sum of two covalent radii.", "scale": "The calculation gives only differences, so each functional is made to match one measured line of each element, which no shift depends on: F 1s at 694.31 eV in HF gas (as given by Beach, 1985); O 1s at 539.9 eV in H2O gas (as given by Ozaki et al., 2016); C 1s at 290.84 eV in CH4 gas (as given by Wang and Chong, 2025); N 1s at 405.52 eV in NH3 gas (as given by Jana and Herbert, 2023); Si 2p3/2 at 107.1 eV in SiH4 gas (our estimate from the 107.3 eV that Ozaki et al., 2016 give for Si 2p, which we take for the doublet's centre).", "known_errors": "Our lab check was on OH, water and small molecules on oxides, half of them on TiO₂. r²SCAN missed 14 measured shifts between two lines of one element in one sample by 0.30 eV on average, or 11% of their mean size (HSE06 by 0.31 eV and PBEsol by 0.29 eV), and by 1.1 at most, and had the right sign in 14 of the 14 of 0.2 eV or more. It missed 4 distances between lines of unlike elements by 0.34 eV on average, or 0.16% (HSE06 by 0.26 eV and PBEsol by 0.53 eV), and by 0.5 at most. That met our own marks. It had no case like this one, with such a species on this sort of substrate, so these values' errors may be larger. On the molecules by which we chose the PAW files, r²SCAN's shifts differed on average from those of all-electron PySCF, whose whole core relaxes, by 0.03 eV for F (3%; 8 molecules; 0.01 eV in the final-state part alone), 0.03 eV for O (2%; 8 molecules; 0.05 eV in the final-state part alone), 0.05 eV for C (1%; 10 molecules; 0.03 eV in the final-state part alone), 0.04 eV for N (1%; 8 molecules; 0.02 eV in the final-state part alone) and 0.18 eV for Si (7%; 6 molecules; 0.11 eV in the final-state part alone). In tests on a few insulators and semiconductors, a line moved by 0.03 eV on average and 0.16 at most with the holes twice as far apart, at the same coverage (21 holes, in PBEsol); by 0.03 eV on average and 0.10 at most with a thicker slab (9 holes, in PBEsol); by 0.01 eV on average and 0.08 at most with a finer k-mesh (15 holes, in PBEsol); by 0.03 eV on average and 0.13 at most with a cutoff of 600 eV and exact projectors (9 holes, in r²SCAN). Between our thin slabs of one compound, the distance of the substrate's own lines from each other varies by up to about 0.4 eV (0.7 in SrTiO₃). No shift of a surface species from a free molecule was checked against measurements, and such a one also has the error of the face's vacuum level. The lines are for this coverage, and include the field of the species in the other cells. In three PBEsol tests outside metals, a quarter of the coverage moved a line by 0.14 to 0.37 eV, or 14 to 27% of the species' change to the vacuum level. A line also depends on its structure: bonds 0.02 Å shorter moved one molecule's Hf 4f by 0.22 eV.", "substrate": {"about": "Its own lines are of a hole on one atom near the clean slab's middle, which is only 5 Å under its outermost atoms, moved by their initial-state shifts to the mean of that element's atoms there.", "binding_energy_eV": {"Si 2p3/2": {"r²SCAN": 105.23, "HSE06": 105.27, "PBEsol": 105.11}, "N 1s": {"r²SCAN": 401.02, "HSE06": 401.07, "PBEsol": 401.17}}, "standard_deviation_of_those_atoms'_levels_in_r²SCAN_eV": {"Si": 0.29, "N": 0.36}, "electronic_permittivity_in_the_slab's_middle_in_r²SCAN": 4.1, "change_of_the_vacuum_level_from_the_clean_face's_in_r²SCAN_eV": 1.19}, "lines": [{"line": "F 1s", "atom": "F1", "which_is": "F in C5HF6O2 (which has no bond to the surface), bonded to C", "atoms_like_it_with_itself": 6, "bond_lengths_ang": {"C": [1.34]}, "height_over_the_clean_face's_outermost_heavy_atom_ang": 3.4, "binding_energy_eV": {"r²SCAN": 692.12, "HSE06": 692.17, "PBEsol": 692.08}, "shifts": [{"from": "free Hhfac's F bonded to C (the mean of 6 such atoms, at 694.49 eV in r²SCAN, which lie from 694.41 to 694.63)", "eV": {"r²SCAN": -2.37, "HSE06": -2.36, "PBEsol": -2.36}, "initial-state_part_in_r²SCAN_eV": -1.56, "final-state_part_in_r²SCAN_eV": -0.81}], "in_r²SCAN": {"bader_charge_without_and_with_the_hole_e": [-0.67, 0.07], "species'_gain_of_bader_electrons_with_the_hole": 0.06, "range_of_the_like_atoms'_initial-state_shifts_from_this_one_eV": [-0.03, 0.12], "correction_for_the_hole's_images_already_included_eV": 3.06}}, {"line": "O 1s", "atom": "O2", "which_is": "O in C5HF6O2 (which has no bond to the surface), bonded to C", "atoms_like_it_with_itself": 2, "bond_lengths_ang": {"C": [1.24]}, "hydrogen_bonds": ["accepted from N, 2.17 Å from the H"], "height_over_the_clean_face's_outermost_heavy_atom_ang": 0.4, "binding_energy_eV": {"r²SCAN": 535.23, "HSE06": 535.15, "PBEsol": 535.28}, "shifts": [{"from": "free Hhfac's O bonded to C", "eV": {"r²SCAN": -3.67, "HSE06": -3.77, "PBEsol": -3.67}, "initial-state_part_in_r²SCAN_eV": -2.45, "final-state_part_in_r²SCAN_eV": -1.22}], "in_r²SCAN": {"bader_charge_without_and_with_the_hole_e": [-1.19, -0.72], "species'_gain_of_bader_electrons_with_the_hole": 0.09, "range_of_the_like_atoms'_initial-state_shifts_from_this_one_eV": [0.0, 0.12], "correction_for_the_hole's_images_already_included_eV": 2.77}}, {"line": "C 1s", "atom": "C3", "which_is": "C in C5HF6O2 (which has no bond to the surface), bonded to O and 2 C", "atoms_like_it_with_itself": 2, "bond_lengths_ang": {"O": [1.24], "C": [1.41, 1.55]}, "height_over_the_clean_face's_outermost_heavy_atom_ang": 1.4, "rerun": "So r²SCAN and HSE06 were run again from r²SCAN's own ground state, which stops sooner, with less of that transfer, and those are the values here. Where a transfer is real, the first value may be the better one. PBEsol's correction for the images takes the new dipole too. At first r²SCAN gave 290.92 eV.", "doubt": "Its energy was slow to settle, probably as electrons drifted into a level that the hole pulls down. So every functional's value may include some or all of that transfer, and a measured line may be split, or lie higher. ", "binding_energy_eV": {"r²SCAN": 291.19, "HSE06": 291.4, "PBEsol": 291.09}, "shifts": [{"from": "free Hhfac's C bonded to O and 2 C (the mean of 2 such atoms, at 294.40 eV in r²SCAN, which lie from 294.33 to 294.47)", "eV": {"r²SCAN": -3.21, "HSE06": -3.21, "PBEsol": -3.22}, "initial-state_part_in_r²SCAN_eV": -2.14, "final-state_part_in_r²SCAN_eV": -1.07}], "in_r²SCAN": {"bader_charge_without_and_with_the_hole_e": [0.93, -0.2], "species'_gain_of_bader_electrons_with_the_hole": 0.1, "correction_for_the_hole's_images_already_included_eV": 2.84}}, {"line": "C 1s", "atom": "C4", "which_is": "C in C5HF6O2 (which has no bond to the surface), bonded to 3 F and C", "atoms_like_it_with_itself": 2, "bond_lengths_ang": {"F": [1.34, 1.34, 1.36], "C": [1.55]}, "height_over_the_clean_face's_outermost_heavy_atom_ang": 2.1, "binding_energy_eV": {"r²SCAN": 296.09, "HSE06": 296.37, "PBEsol": 295.89}, "shifts": [{"from": "free Hhfac's C bonded to 3 F and C (the mean of 2 such atoms, at 298.93 eV in r²SCAN, which lie from 298.76 to 299.11)", "eV": {"r²SCAN": -2.85, "HSE06": -2.83, "PBEsol": -2.83}, "initial-state_part_in_r²SCAN_eV": -1.82, "final-state_part_in_r²SCAN_eV": -1.03}], "in_r²SCAN": {"bader_charge_without_and_with_the_hole_e": [1.8, 0.9], "species'_gain_of_bader_electrons_with_the_hole": 0.07, "range_of_the_like_atoms'_initial-state_shifts_from_this_one_eV": [0.0, 0.1], "correction_for_the_hole's_images_already_included_eV": 2.92}}, {"line": "C 1s", "atom": "C5", "which_is": "C in C5HF6O2 (which has no bond to the surface), bonded to H and 2 C", "atoms_like_it_with_itself": 1, "bond_lengths_ang": {"H": [1.08], "C": [1.4, 1.41]}, "height_over_the_clean_face's_outermost_heavy_atom_ang": 2.0, "binding_energy_eV": {"r²SCAN": 288.41, "HSE06": 288.41, "PBEsol": 288.47}, "shifts": [{"from": "free Hhfac's C bonded to H and 2 C", "eV": {"r²SCAN": -3.38, "HSE06": -3.43, "PBEsol": -3.34}, "initial-state_part_in_r²SCAN_eV": -2.21, "final-state_part_in_r²SCAN_eV": -1.17}], "in_r²SCAN": {"bader_charge_without_and_with_the_hole_e": [0.01, -1.22], "species'_gain_of_bader_electrons_with_the_hole": 0.09, "correction_for_the_hole's_images_already_included_eV": 2.86}}, {"line": "N 1s", "atom": "N6", "which_is": "surface N bonded to 2 H and 2 Si", "atoms_like_it_with_itself": 1, "bond_lengths_ang": {"H": [1.02, 1.04], "Si": [1.83, 1.85]}, "hydrogen_bonds": ["donated to O, 1.77 Å from the H"], "height_over_the_clean_face's_outermost_heavy_atom_ang": -1.0, "binding_energy_eV": {"r²SCAN": 403.28, "HSE06": 403.33, "PBEsol": 403.25}, "shifts": [{"from": "the substrate's own line", "eV": {"r²SCAN": 2.26, "HSE06": 2.26, "PBEsol": 2.08}, "initial-state_part_in_r²SCAN_eV": 1.68, "final-state_part_in_r²SCAN_eV": 0.58}], "in_r²SCAN": {"bader_charge_without_and_with_the_hole_e": [-1.78, -1.57], "correction_for_the_hole's_images_already_included_eV": 2.45}}], "agreement_of_the_functionals": {"shifts_whose_sign_they_agree_on": 6, "shifts_whose_sign_they_disagree_on": 0, "their_mean_span": "0.07 eV, or 2% of the shifts' mean size"}, "clean_face's_top_atoms'_binding_energies_in_r²SCAN_eV": ["N bonded to 2 H and Si, 1.0 Å deep: 402.50", "N bonded to H and 2 Si, 2.2 Å deep: 401.38", "N bonded to 3 Si, 3.2 Å deep: 400.43", "N bonded to 3 Si, 3.0 Å deep: 401.13"], "structure": {"about": "In Å, with z along the outward normal. The atoms with lines are numbered, and the rest of the species and the slab's nearest atoms follow.", "cell_ang": [[10.728, 0.0, 0.0], [0.593, 10.854, 0.0], [0.0, 0.0, 23.0]], "atoms": ["F1 0.00 0.00 0.00", "O2 1.55 1.05 -2.93", "C3 0.82 1.20 -1.94", "C4 0.33 -0.12 -1.29", "C5 0.30 2.39 -1.39", "N6 3.13 2.72 -4.35", "C 0.54 3.68 -1.89", "O 1.30 4.07 -2.80", "C -0.34 4.81 -1.31", "F -0.88 4.55 -0.12", "F -1.36 5.06 -2.17", "F 0.35 5.96 -1.20", "F -0.78 -0.55 -1.95", "F 1.25 -1.08 -1.40", "H -0.36 2.30 -0.54", "H 3.31 1.83 -3.89", "H 2.65 3.32 -3.66", "Si 4.39 3.43 -5.48", "Si 2.07 2.58 -5.87", "H 2.83 -0.41 -3.88", "H -0.47 4.83 -4.41", "H -1.02 2.05 -3.38", "N 3.12 3.74 -6.58", "H 2.62 6.14 -3.07", "H -2.07 0.88 -3.87", "N 2.57 1.07 -6.46", "H 1.31 -2.42 -3.79", "N 5.21 2.01 -6.09", "H 0.09 -3.50 -3.71", "H 0.11 -0.58 -4.91", "H -1.58 -2.52 -4.02", "N 5.12 4.87 -4.90", "N 0.42 2.89 -5.84", "H -3.04 -3.29 -3.68", "N 3.59 -1.01 -4.20", "N -0.61 5.25 -5.31", "N -1.53 1.68 -4.18", "N 0.14 0.04 -5.72", "Si 4.15 1.07 -7.11"]}, "run_times": ["the ground state of a slab in VASP, in PBEsol and then r²SCAN and then HSE06, with its answer to a field (120 atoms): 777 s on 16 vCPUs (AMD EPYC).", "a core hole of a slab in VASP, in PBEsol and then r²SCAN and then HSE06, 6 runs (120 atoms): 333 to 657 s each on 16 vCPUs (AMD EPYC, Intel Xeon).", "a core hole of a slab in VASP, in r²SCAN and then HSE06 (120 atoms): 593 s on 16 vCPUs (AMD EPYC)."]}